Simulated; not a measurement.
{"formula": "ScZrCo10", "space_group": "Pmmm", "property": "magnetocrystalline anisotropy and orbital moments", "method": {"name": "r²SCAN with spin–orbit coupling, in the projected form, by second variation, summed by tetrahedra, without the spins' canting", "program": "dft", "known_error": "On 20 ferromagnetic metals in our tests, given their measured structures and orders, it had the measured easy direction for 16 and the anisotropy constant within a factor of two for 10, but another order can reverse its sign. r²SCAN has no unique form for spins that can tilt. On 60 random magnets with small cells, in the DFT code but with smearing, older PAW data and coarser k-meshes, the spin–orbit part in its multicollinear form, which we trust less, differed from the projected form's by a median of 21%, and had the other sign for 6."}, "notes": ["The anisotropy field is 2K/M, the magnetic hardness is √(K/μ₀M²), and the bound on the energy product is for a coercivity as large as that field.", "The anisotropy is for 0 K, and includes the dipolar energy. We haven't tested the orbital moments against measurements.", "An element's sites are numbered as they come in the structure.", "The remaining notes are on the crystal's structure and ground state.", "r²SCAN puts the magnetic metals Cr, Fe and Co too low in energy beside many of their compounds, so one that has been made can seem unstable, most of all where that element is among its competing phases.", "r²SCAN can give a metal moments that are too large, or that the real one lacks, and can choose the wrong order."], "values": {"anisotropy_constant_MJ_per_m3": 3.12, "anisotropy_energy_meV_per_magnetic_atom": 0.3, "easy_axis": "a", "hard_axis": "b", "direction_is_clear_of_the_k_point_error": true, "anisotropy_field_T": 6.8, "magnetic_hardness_parameter": 1.72, "bound_on_the_energy_product_kJ_per_m3": 265, "spin_magnetisation_T": 1.15, "orbital_moments_μB": {"spins along a": {"Sc": -0.037, "Zr": -0.033, "Co1": 0.093, "Co2": 0.092, "Co3": 0.084, "Co4": 0.101, "Co5": 0.096}, "spins along c": {"Sc": -0.019, "Zr": -0.028, "Co1": 0.091, "Co2": 0.083, "Co3": 0.08, "Co4": 0.076, "Co5": 0.076}}}, "structure": {"cell": {"a": 3.947, "b": 4.778, "c": 8.233}, "sites": [["Sc", "1a", 0, 0, 0], ["Zr", "1g", 0, 0.5, 0.5], ["Co", "1d", 0.5, 0, 0.5], ["Co", "1f", 0.5, 0.5, 0], ["Co", "2q", 0, 0, 0.3328], ["Co", "2r", 0, 0.5, 0.162], ["Co", "4v", 0.5, 0.2495, 0.2501]], "relaxed_in": "r²SCAN", "starting_structure": "a calculated one from the Alexandria database"}, "ground_state": {"method": "r²SCAN", "program": "dft", "energy_above_hull_meV_per_atom": 59, "magnetic_order": "ferromagnetic"}, "notes_on_the_results": {"notes": ["Spin–orbit coupling is added to the collinear state by second variation. In r²SCAN the spin moments within atomic spheres are Sc −0.38, Zr −0.42, Co1 1.84, Co2 1.87, Co3 1.71, Co4 1.79, Co5 1.86 μB. The magnetic atoms are taken to be those of Co1, Co2, Co3, Co4 and Co5.", "The easiest direction is a. Spins along c cost 0.303 meV per magnetic atom more, and along b, the hardest, 0.314. The barrier between the first two is K = 3.12 MJ/m³, to within about 0.04 from the k-points and how they are summed.", "In meV per magnetic atom, the energy along c less that along a is made of +0.288 from spin–orbit coupling in second variation with smearing, +0.000 from removing the smearing and +0.015 from the dipolar fields between the atoms (without a sample's shape). Half the change in each element's spin–orbit energy is Sc +0.004, Zr +0.005, Co +0.274. That splits what two elements cause together equally between them, and would add up to the first part if second order were exact.", "Orbital moments are means over a site's atoms, projected on orthogonalised (Löwdin) atomic orbitals, in second variation, and positive where parallel to the atom's spin.", "The dipolar part is summed over the spin density of the run without spin–orbit coupling. It leaves out each atom's field on itself, taking an atom to be all the points that lie nearest to it. With touching spheres as the atoms, it would be +0.016 meV per magnetic atom, in place of +0.015.", "In its projected form, r²SCAN sees the spin density only along the direction that is being tested, so a tilt of the spins away from that direction has no exchange field. Symmetry lets the spins cant when they lie along some of these directions. The projected form leaves out the energy of that canting, which can exceed the whole anisotropy, and reverse its sign.", "The finest k-mesh has 2,048 points. The directions' energies are summed on it by tetrahedra, which have no smearing but converge more slowly with the k-mesh. The density, the spin and orbital moments and the elements' shares have a Gaussian smearing of 0.1 eV. The PAW data and the cutoff, of 561 eV, are the defaults of the DFT code."]}, "run_times": {"this_property": ["r²SCAN single point (12 atoms, 256 k-points, spin-polarised): 65 s on 8 vCPUs (Intel Xeon).", "NumPy and SciPy, dipolar sum over the spin density: 10 s on 8 vCPUs (Intel Xeon).", "r²SCAN single point with force-theorem magnetic anisotropy, continued from the converged state (12 atoms, 256 k-points, 2,048-point k-mesh for the non-self-consistent bands, spin-polarised): 8.2 min on 8 vCPUs (Intel Xeon).", "Together these used 76 vCPU-minutes."]}}